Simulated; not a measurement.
{"formula": "Cu2SbBr6", "space_group": "C2/m", "property": "Bader charges", "method": {"name": "r²SCAN+U+rVV10 (U = 3 eV on Cu), with Bader's analysis of the density", "program": "our DFT code", "known_error": "In our tests on over 100 crystals, our DFT code's and VASP's mean charges of an element differed by 0.01 e in the median, and by about 0.3 e at most, in perchlorates, where our DFT code's match a calculation with all the electrons."}, "notes": ["A Bader charge is not an oxidation state: in a salt it's usually smaller, and in an alloy it also counts how the atoms share the space.", "Our own script averages the atoms' charges, and gives any maximum of the density on a bond between two like atoms of a non-metal or metalloid to those atoms.", "Electrons between the atoms, as in an electride, count as an atom's unless the density has a maximum there.", "The values leave out spin–orbit coupling.", "The remaining notes are on the crystal's structure and ground state.", "r²SCAN+U+rVV10 can choose the wrong magnetic order, or give one to a crystal that really has none."], "caution": "The crystal's structure or ground state is in some doubt; see the notes after the results.", "values": {"mean_charges_e": {"Cu": 0.63, "Sb": 1.42, "Br": -0.45}, "mean_basin_volumes_Å3": {"Cu": 14.6, "Sb": 19.9, "Br": 34.6}}, "structure": {"cell": {"a": 14.862, "b": 3.905, "c": 9.111, "beta": 98.8}, "sites": [["Cu", "4i", 0.2008, 0, 0.3907], ["Sb", "2a", 0, 0, 0], ["Br", "4i", 0.0415, 0, 0.3077], ["Br", "4i", 0.2108, 0, 0.6615], ["Br", "4i", 0.3663, 0, 0.0199]], "relaxed_in": "r²SCAN+U+rVV10 (U = 3 eV on Cu)", "starting_structure": "a calculated one from the Alexandria database"}, "ground_state": {"method": "r²SCAN+U+rVV10", "program": "our DFT code", "energy_above_hull_meV_per_atom": 57, "magnetic_order": "ferromagnetic", "kind_of_order_is_decided_in_this_method": false}, "notes_on_the_results": {"notes": ["The remaining notes are on the crystal's structure and ground state.", "The crystal's relaxation moved far from the starting structure.", "The magnetic order is undecided, since the lowest states are too close to rank with confidence.", "The crystal comes out as a metal with its U, which suits insulators: a U favours moments, and an order of charges or orbitals that would open a gap can be missed."]}, "run_times": {"this_property": ["Our DFT code, r²SCAN+U+rVV10 single point with Bader charges (9 atoms, 400 k-points, spin-polarised): 70 s on 16 vCPUs (Intel Xeon)."]}}